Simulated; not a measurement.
{"formula": "MgO", "crystal": "MgO", "space_group": "Fm-3m", "property": "how much a point defect lowers the lattice thermal conductivity", "of": {"defect": "Ti on Mg's site", "site": "4a (0, 0, 0)", "charge": 2, "unpaired_electrons": 0, "guest's_distance_from_that_site_in_r²SCAN_Å": 0.0, "masses_amu": {"Ti": 47.9, "Mg": 24.3}, "1e20_per_cm3_as_percent_of_the_atoms": 0.092}, "series": ["Defects on Mg's site in MgO, at a charge of +2, as scatterers of heat", "Ti on Mg's site in MgO, at each charge, as a scatterer of heat", "Ti on Mg's site in different crystals, at a charge of +2, as a scatterer of heat"], "method": {"programs": "VASP 6.6.1 for the forces, phono3py 4.13 for three-phonon scattering and the Boltzmann equation, FourPhonon 1.3 for four-phonon scattering, and our own scripts for the sum over the three lowest branches, isotope scattering (by Tamura's formula), relaxations, force constants and T-matrix", "steps": ["The defect's spin and starting structure were taken from a separate search of ours in VASP, among several structures. By that search's energies in r²SCAN, set against HSE06's band edges, this is its stable charge for Fermi levels from 0 to 3.4 eV above the valence-band top, in a gap of 6.54 eV.", "It was relaxed in r²SCAN in supercells of 64 and 216 sites, and from r²SCAN's structure in HSE06 and in PBEsol in 64, each at that method's own lattice constants, in a uniform background charge. Since one k-point can distort a defect in the small supercell, r²SCAN relaxed it there with 4 symmetric ones, and the force that one alone then leaves was taken out of the other two methods' relaxations. Its distances and stretching constants are given for the large supercell in r²SCAN, and for the small one in the other two.", "In each of those, force constants were calculated for the guest and its first neighbours, and for any far-moved or spin-bearing atoms and their neighbours, by moves of ±0.02 Å, with symmetry used for equivalent atoms. In r²SCAN's small supercell that was done for the nearest 19 atoms, out to about the second neighbours, and every method takes the outer ones' part from there. HSE06 and PBEsol take the change from the small supercell to the large one from r²SCAN. Further out, to about 8 Å, the change in the force constants comes from the defect's strain and the pure crystal's third-order constants.", "Each phonon's rate of scattering is the T-matrix's, which holds to all orders for one defect in an endless crystal (after Mingo and others, 2010). It's averaged over the defect's orientations, multiplied by the concentration, and added to the phonon's other rates. A rate that is given for a frequency is a weighted mean over the phonons within about 12% of it, each scaled to it as the fourth power (or within about 20% and as the square, for the pure crystal's). So near a sharp resonance it can be far from the rate at that very frequency. Mass and bonds interfere, so their separate parts don't add up to the whole. A resonance here is a frequency at which one scattering channel's phase shift rises through an odd multiple of π/2, where that channel scatters as strongly as it can. It may be sharp or very broad, and is counted only if the shift goes on by at least 0.1π before it falls back. The shifts are found with the crystal's spectrum smoothed over about 0.2% of its highest frequency, so a resonance that needs a sharper feature of that spectrum, such as a flat band's edge, isn't counted. In 200 tests on coarser grids of frequencies and wavevectors, 96% gave the same result within 3%. In the others the lowest resonance moved by up to 60%, or was found on only one grid.", "The pure crystal was relaxed in each method, at 0 K and with no thermal expansion. HSE06's was relaxed in r²SCAN with the hybrid's change in the forces and stress added, as found in a supercell of 64 atoms.", "Its harmonic force constants come from moving each atom by ±0.02 Å, in r²SCAN in a supercell of 216 atoms. HSE06's and PBEsol's are those, plus the method's own difference from r²SCAN in 64 atoms. Each supercell has one k-point, away from Γ, and a cutoff of 420 eV. The dipoles' long-range part has VASP's Born charges in PBEsol, and the electronic permittivity in r²SCAN from our DFT code. It's multiplied by 1.01 in HSE06 and 0.92 in PBEsol, as fitted to their distant force constants.", "Its third- and fourth-order constants were fitted to the forces in small, randomly shaken supercells, in r²SCAN and in PBEsol. HSE06 has no fit of its own. It takes r²SCAN's, with the third order multiplied by 0.98, the ratio of the two methods' cubic forces in one shaken supercell.", "The conductivity is the lattice's alone, with three-phonon, four-phonon and natural isotope scattering, and is a mean over directions unless one is named. Relaxation times were summed over a mesh of 29,791 wavevectors, except in the three lowest branches, which our own script summed over 6,000 distinct ones that crowd towards Γ. There the three- and four-phonon rates are interpolated, with the three-phonon ones near Γ calculated on meshes two and four times as fine. For longer waves than were calculated, both are taken to fall as the square of the frequency. What the full solution of the Boltzmann equation adds to the relaxation times' result was taken from a mesh of 9,261 wavevectors, and the tunnelling between branches was added."], "known_error": "This method missed our pass mark against measurements at 300 K. For 11 impurities that give few free carriers, r²SCAN's added thermal resistivity is typically off by a factor of 1.6, either way, where the mark was 1.5. The worst three are off by 2.5 to 3, and the conductivity itself typically by 22%. Of 21 pairs of their samples that differ clearly, 15 are in the right order. A twelfth impurity gave no result. No oxide is in that check. It's much worse for dopants that give free carriers. For five in Si, 3C-SiC and GaN, the measured added resistivity is typically four times r²SCAN's, and can be far more, probably because the carriers' own scattering is left out. So these values aren't those of a crystal with that many free carriers. The change in the force constants is cut off beyond the nearest atoms, in every method alike. Against r²SCAN's own forces for a frozen sound wave, on ten dopants, that put the bonds' part of the scattering off by about 10% in the middle of the acoustic band, and by a typical factor of 1.5 (2.7 at worst) at the lowest frequencies tested, either way. Against published calculations of 12 defects, r²SCAN's added resistivity is within 40% for nine. For three shallow dopants it's about two to four times smaller than theirs, which we haven't explained."}, "results": {"r²SCAN": {"mean_conductivity_at_300_K_without_free_carriers_W_per_m_K": {"pure": 50.4, "1e17 per cm³": 50.3, "1e18 per cm³": 50.2, "1e19 per cm³": 49.1, "1e20 per cm³": 41.1, "1e21 per cm³": 23.5}, "defects_per_cm3_that_lower_it_by": {"a tenth": 4.5e+19, "half": 7.9e+20}, "with_1e20_defects_per_cm3": {"fall_at_300_K_percent": 18, "added_thermal_resistivity_at_300_K_m_K_per_kW": 4.5, "conductivity_at_300_K_with_part_of_the_scattering_W_per_m_K": {"the change of mass alone": 45.0, "the change of the bonds alone": 43.0}, "other_conductivities_W_per_m_K": {"at 200 K": {"pure": 81.8, "with_defects": 62.0}, "at 400 K": {"pure": 36.0, "with_defects": 31.0}, "at 600 K": {"pure": 22.3, "with_defects": 20.3}, "with boundaries that limit free paths to 20 nm, at 300 K": {"pure": 19.7, "with_defects": 16.8}, "with boundaries that limit free paths to 100 nm, at 300 K": {"pure": 32.9, "with_defects": 26.5}, "with boundaries that limit free paths to 1000 nm, at 300 K": {"pure": 44.2, "with_defects": 35.5}}, "below_which_half_of_the_heat_is_carried_by_relaxation_times_at_300_K": {"frequency_THz": {"pure": 6.9}, "free_path_nm": {"pure": 33}}, "mean_scattering_rates_of_phonons_at_300_K_per_ns": {"2 THz": {"by_the_defects": 0.11, "by_their_mass_alone": 0.095, "by_their_bonds_alone": 0.062, "in_the_pure_crystal": 55}, "3 THz": {"by_the_defects": 0.56, "by_their_mass_alone": 0.61, "by_their_bonds_alone": 0.34, "in_the_pure_crystal": 140}, "4 THz": {"by_the_defects": 2.2, "by_their_mass_alone": 2.8, "by_their_bonds_alone": 0.98, "in_the_pure_crystal": 300}, "6 THz": {"by_the_defects": 69, "by_their_mass_alone": 52, "by_their_bonds_alone": 11, "in_the_pure_crystal": 330}, "8 THz": {"by_the_defects": 98, "by_their_mass_alone": 49, "by_their_bonds_alone": 79, "in_the_pure_crystal": 370}, "12 THz": {"by_the_defects": 150, "by_their_mass_alone": 15, "by_their_bonds_alone": 160, "in_the_pure_crystal": 540}}}, "lowest_resonance": {"frequency_THz": 11}, "the_guest's_neighbours": [{"to": "6 O", "stretching_constant_eV_per_Å2": 4.1}], "Mg's_neighbours_in_the_pure_crystal": [{"to": "6 O", "distance_Å": 2.1, "stretching_constant_eV_per_Å2": 1.4}], "principal_stiffnesses_against_moving_that_atom_alone_eV_per_Å2": {"Ti": [23.2, 23.2, 23.2], "Mg in the pure crystal": [12.3, 12.3, 12.3]}}, "HSE06": {"mean_conductivity_at_300_K_without_free_carriers_W_per_m_K": {"pure": 51.2, "1e17 per cm³": 51.2, "1e18 per cm³": 51.1, "1e19 per cm³": 49.8, "1e20 per cm³": 41.2, "1e21 per cm³": 23.2}, "defects_per_cm3_that_lower_it_by": {"a tenth": 4.1e+19, "half": 7.1e+20}, "with_1e20_defects_per_cm3": {"fall_at_300_K_percent": 20, "added_thermal_resistivity_at_300_K_m_K_per_kW": 4.7, "conductivity_at_300_K_with_part_of_the_scattering_W_per_m_K": {"the change of mass alone": 45.8, "the change of the bonds alone": 42.8}, "other_conductivities_W_per_m_K": {"at 200 K": {"pure": 83.3, "with_defects": 62.0}, "at 400 K": {"pure": 36.7, "with_defects": 31.2}, "at 600 K": {"pure": 22.6, "with_defects": 20.5}, "with boundaries that limit free paths to 20 nm, at 300 K": {"pure": 19.8, "with_defects": 16.7}, "with boundaries that limit free paths to 100 nm, at 300 K": {"pure": 33.2, "with_defects": 26.3}, "with boundaries that limit free paths to 1000 nm, at 300 K": {"pure": 44.8, "with_defects": 35.3}}, "below_which_half_of_the_heat_is_carried_by_relaxation_times_at_300_K": {"frequency_THz": {"pure": 6.8}, "free_path_nm": {"pure": 34}}, "mean_scattering_rates_of_phonons_at_300_K_per_ns": {"2 THz": {"by_the_defects": 0.18, "by_their_mass_alone": 0.097, "by_their_bonds_alone": 0.12, "in_the_pure_crystal": 53}, "3 THz": {"by_the_defects": 0.93, "by_their_mass_alone": 0.62, "by_their_bonds_alone": 0.69, "in_the_pure_crystal": 130}, "4 THz": {"by_the_defects": 3.6, "by_their_mass_alone": 2.8, "by_their_bonds_alone": 1.9, "in_the_pure_crystal": 290}, "6 THz": {"by_the_defects": 100, "by_their_mass_alone": 54, "by_their_bonds_alone": 24, "in_the_pure_crystal": 330}, "8 THz": {"by_the_defects": 110, "by_their_mass_alone": 48, "by_their_bonds_alone": 98, "in_the_pure_crystal": 370}, "12 THz": {"by_the_defects": 160, "by_their_mass_alone": 15, "by_their_bonds_alone": 160, "in_the_pure_crystal": 540}}}, "lowest_resonance": {"frequency_THz": 11}, "the_guest's_neighbours": [{"to": "6 O"}], "Mg's_neighbours_in_the_pure_crystal": [{"to": "6 O", "distance_Å": 2.1, "stretching_constant_eV_per_Å2": 1.3}], "principal_stiffnesses_against_moving_that_atom_alone_eV_per_Å2": {"Ti": [23.2, 23.2, 23.2], "Mg in the pure crystal": [12.3, 12.3, 12.3]}}, "PBEsol": {"mean_conductivity_at_300_K_without_free_carriers_W_per_m_K": {"pure": 50.5, "1e17 per cm³": 50.5, "1e18 per cm³": 50.4, "1e19 per cm³": 49.0, "1e20 per cm³": 39.8, "1e21 per cm³": 21.6}, "defects_per_cm3_that_lower_it_by": {"a tenth": 3.7e+19, "half": 6e+20}, "with_1e20_defects_per_cm3": {"fall_at_300_K_percent": 21, "added_thermal_resistivity_at_300_K_m_K_per_kW": 5.3, "conductivity_at_300_K_with_part_of_the_scattering_W_per_m_K": {"the change of mass alone": 45.1, "the change of the bonds alone": 41.7}, "other_conductivities_W_per_m_K": {"at 200 K": {"pure": 81.1, "with_defects": 58.7}, "at 400 K": {"pure": 36.2, "with_defects": 30.3}, "at 600 K": {"pure": 22.3, "with_defects": 20.0}, "with boundaries that limit free paths to 20 nm, at 300 K": {"pure": 20.0, "with_defects": 16.7}, "with boundaries that limit free paths to 100 nm, at 300 K": {"pure": 33.5, "with_defects": 26.1}, "with boundaries that limit free paths to 1000 nm, at 300 K": {"pure": 44.8, "with_defects": 34.5}}, "below_which_half_of_the_heat_is_carried_by_relaxation_times_at_300_K": {"frequency_THz": {"pure": 6.9}, "free_path_nm": {"pure": 30}}, "mean_scattering_rates_of_phonons_at_300_K_per_ns": {"2 THz": {"by_the_defects": 0.2, "by_their_mass_alone": 0.11, "by_their_bonds_alone": 0.13, "in_the_pure_crystal": 55}, "3 THz": {"by_the_defects": 1.0, "by_their_mass_alone": 0.68, "by_their_bonds_alone": 0.65, "in_the_pure_crystal": 150}, "4 THz": {"by_the_defects": 4.3, "by_their_bonds_alone": 1.8, "in_the_pure_crystal": 290}, "6 THz": {"by_the_defects": 110, "by_their_mass_alone": 61, "by_their_bonds_alone": 25, "in_the_pure_crystal": 310}, "8 THz": {"by_the_defects": 110, "by_their_mass_alone": 40, "by_their_bonds_alone": 95, "in_the_pure_crystal": 350}, "12 THz": {"by_the_defects": 170, "by_their_mass_alone": 15, "by_their_bonds_alone": 170, "in_the_pure_crystal": 550}}}, "lowest_resonance": {"frequency_THz": 10}, "the_guest's_neighbours": [{"to": "6 O"}], "Mg's_neighbours_in_the_pure_crystal": [{"to": "6 O", "distance_Å": 2.1, "stretching_constant_eV_per_Å2": 1.3}], "principal_stiffnesses_against_moving_that_atom_alone_eV_per_Å2": {"Ti": [21.7, 21.7, 21.7], "Mg in the pure crystal": [11.8, 11.8, 11.8]}}}, "structure": {"host": {"cell_in_Å": {"r²SCAN": {"a": 4.193}, "HSE06": {"a": 4.197}, "PBEsol": {"a": 4.208}}, "sites_in_r²SCAN": [["Mg", "4a", 0.0, 0.0, 0.0], ["O", "4b", 0.5, 0.5, 0.5]], "starting_structure": "a measured one from the Crystallography Open Database"}, "the_guest's_place_in_r²SCAN_as_fractions_of_the_cell": [0.0, 0.0, 0.0], "nearby_atoms_in_r²SCAN_in_Å_from_the_guest_with_x_along_a_and_y_in_the_plane_of_a_and_b": [["Ti", 0.0, 0.0, 0.0], ["O", 0.0, 0.0, 1.99], ["O", 0.0, 1.99, 0.0], ["O", -1.99, 0.0, 0.0], ["O", 1.99, 0.0, 0.0], ["O", 0.0, -1.99, 0.0], ["O", 0.0, 0.0, -1.99], ["Mg", 2.14, 2.14, 0.0], ["Mg", -2.14, -2.14, 0.0], ["Mg", -2.14, 0.0, -2.14], ["Mg", 0.0, 2.14, -2.14], ["Mg", 2.14, 0.0, 2.14], ["Mg", 0.0, -2.14, 2.14], ["Mg", 2.14, -2.14, 0.0], ["Mg", 0.0, -2.14, -2.14], ["Mg", 2.14, 0.0, -2.14], ["Mg", -2.14, 2.14, 0.0], ["Mg", -2.14, 0.0, 2.14], ["Mg", 0.0, 2.14, 2.14]]}, "notes": {"on all the methods": ["These values are for this defect alone, spread at random, with no clusters or precipitates. The higher concentrations may be far more than the crystal can dissolve.", "A charged defect comes with free carriers or with other defects that balance its charge, and their own scattering is left out, as is any heat that carriers conduct. For a shallow dopant, the free carriers can scatter more than the dopant does.", "The charge's pull on the ions is included only within the supercell. In 16 tests in r²SCAN, carrying it on to 11 Å by Coulomb's law typically raised the added resistivity by about 10% (from −4 to +21%), so it's probably a little low here, unless other charges screen that pull. The rates at the lowest frequencies typically rose by half, and at most nearly threefold, while some others fell. In 56 more tests it moved the lowest resonance by over 10% in about a tenth, and at most by a factor of two.", "Spin–orbit coupling is left out.", "In r²SCAN, the added resistivity at 1e20 per cm³ changes by 0.77% without the finest mesh of wavevectors, by relaxation times, and by 7.3% if the second neighbours' own force constants come from the strain alone.", "The pure crystal's own force constants and scattering rates were calculated once beforehand, in 138 core-hours, which the runs below leave out.", "VASP prints its BRMIX warning once in a charged cell's first, rough run, since that starts from neutral atoms' density. That one is harmless."]}, "run_times": ["r²SCAN relaxation in VASP, 3 runs (64 to 216 atoms): 260 to 1,615 s each on 32 vCPUs (AMD EPYC, Intel Xeon).", "r²SCAN relaxation in VASP (64 atoms): 48 s on 16 vCPUs (Intel Xeon).", "r²SCAN force constants in VASP (64 atoms): 425 s on 16 vCPUs (Intel Xeon).", "the change in the force constants, and the supercell's stability, 4 runs: 1 to 2 s each on 4 vCPUs (Intel Xeon).", "r²SCAN force constants in VASP (216 atoms): 2,152 s on 32 vCPUs (AMD EPYC).", "the T-matrix, and the Boltzmann equation in phono3py, 3 runs: 324 to 396 s each on 16 vCPUs (AMD EPYC, Intel Xeon).", "the scattering's phase shifts, for any resonances, 3 runs: 68 to 87 s each on 16 vCPUs (AMD EPYC).", "HSE06 relaxation in VASP (64 atoms): 190 s on 16 vCPUs (AMD EPYC).", "HSE06 force constants in VASP (64 atoms): 654 s on 16 vCPUs (AMD EPYC).", "PBEsol relaxation in VASP (64 atoms): 42 s on 16 vCPUs (AMD EPYC).", "PBEsol force constants in VASP (64 atoms): 124 s on 16 vCPUs (AMD EPYC)."]}